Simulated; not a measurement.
{"formula": "AgCrSnS4", "space_group": "Imma", "property": "band gap", "method": {"name": "HSE06, without phonons or spin–orbit coupling, but for the values that name the coupling", "program": "dft", "known_error": "In our tests on 44 magnetic insulators of 3d metals, HSE06 missed the measured gap, mostly an edge of absorption, by 0.7 eV on average, and was usually too wide."}, "notes": ["Whether the gap is direct is judged in the zone of the magnetic cell, which is twice as large as the crystal's primitive cell and folds its bands.", "HSE06 can open a false gap in a magnetic chalcogenide, pnictide or intermetallic compound of V, Cr, Fe, Co or Ni that is really a metal, or make a real gap far too wide: in one of our tests three times the measured one.", "That is with the moments along c, and is only an estimate, since a magnet's band edges may be other states in the two methods.", "The remaining notes are on the crystal's structure and ground state.", "r²SCAN can choose the wrong magnetic order, or give one to a crystal that really has none."], "structure": {"cell": {"a": 7.307, "b": 7.547, "c": 10.439}, "sites": [["Ag", "4e", 0, 0.25, 0.6419], ["Cr", "4c", 0.25, 0.25, 0.25], ["Sn", "4a", 0, 0, 0], ["S", "8h", 0, 0.0354, 0.2434], ["S", "8i", 0.2403, 0.25, 0.0166]], "relaxed_in": "r²SCAN", "starting_structure": "a calculated one from the Materials Project"}, "values": {"band_gap_eV": 1.39, "gap_type": "direct", "least_direct_gap_eV": 1.39, "band_gap_with_spin_orbit_eV": 1.38}, "ground_state": {"method": "r²SCAN", "program": "dft", "energy_above_hull_meV_per_atom": 0, "band_gap_eV": 0.92, "band_gap_with_spin_orbit_eV": 0.91, "magnetic_order": "antiferromagnetic"}, "notes_on_the_results": {"notes": ["The gap with spin–orbit coupling is HSE06's, less the 0.01 eV that the coupling takes from the gap in r²SCAN on this structure."]}, "run_times": {"this_property": ["HSE06 single point with band energies (28 atoms, 18 k-points, bands at 6 k-points, spin-polarised): 60 s on 32 vCPUs (AMD EPYC).", "PBEsol+U single point (28 atoms, 4 k-points, spin-polarised): 14 s on 4 vCPUs (AMD EPYC).", "HSE06 single point (28 atoms, 18 k-points, spin-polarised): 3.2 min on 32 vCPUs (AMD EPYC).", "Together these used 2.3 vCPU-hours."]}}